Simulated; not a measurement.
{"material": "ZnO with Mg on 50% of the cation sites, as a (0001) film at -2% biaxial strain", "series": ["ZnO with n Mg on cation sites, in a cell of 48 formula units, as a film at -2% strain: the number n changes", "ZnO with 24 Mg on cation sites, in a cell of 48 formula units, as a film: the strain changes"], "method": "Plane-wave PAW DFT in our DFT code, with static nuclei, in a neutral periodic cell of 48 formula units, Zn24Mg24O48. Structures were searched with the learned potential PET-MAD, which also proposed the steps, and relaxed on r²SCAN+rVV10's forces at the k-point (¼, ¼, ¼). Values in r²SCAN, PBEsol and LDA are each relaxed again in that functional, on its own lattice, and HSE06's are single points on the r²SCAN+rVV10 structures. Energies, gaps and charges are taken on four k-points that include Γ, after a search for lower electronic states, which also tries spin in the main method, and in the others if the gap is narrow. A gap is between the last filled and the first empty level there, a defect's included. The smooth cutoff is centred at 570 eV, or 510 eV in HSE06. The film is a bulk cell with no surfaces, whose plane is held at this strain from the same composition's stress-free wurtzite phase (positive is tensile). Its height is free. The cations are in one fixed quasi-random arrangement. Coordinations are Hoppe's effective ones, with their weighted bond lengths. The dopants' and vacancies' sites aren't searched again in the reversed state, so it can differ in energy. Uniform reversal is a climbing elastic band on which the columns of atoms along c are held in step. The atoms are otherwise free. A barrier is its top over the starting state. That top wasn't tested for a second unstable direction, so a lower way may lie beside it. The polarisation is half the charge that a reversal moves along c, by Berry phases. Those phases, and the images' and the reversed state's energies, are at (¼, ¼, ¼). The steepest slope is the field along c at which the band's own path would run downhill throughout. Nothing is relaxed in a field, so it only estimates the intrinsic coercive field. Real films switch by nuclei and moving walls, at lower fields. The free path holds no atoms, and its barrier depends on the cell's size. It was searched with PET-MAD, on which its way between the saddles rests. The other methods have only the saddle that is highest in the main one.", "known_errors": ["The checks against measurements give mean differences, for r²SCAN+rVV10 unless another method is named. Our marks were set beforehand. A value's is in brackets, and changes between compositions or stresses have to be within 50% of their size, with 80% going the right way.", "The polarisation, against the remanent one of AlScN, AlBN, AlYN, AlGdN, GaScN and ZnMgO films: 7% off on 15 values (mark 10%); the changes are 37% off; 6 of 6 go the right way. This met our marks.", "The steepest slope of a uniform reversal's energy against its polarisation, in stress-free cells, against alloy films' coercive fields: 4.0 times as large on 9 values (mark 50%). This missed our marks. In clamped AlScN it's 6 times. Films switch by nuclei and moving walls.", "That slope's relative changes, against those of coercive fields: the changes are 39% off; 12 of 14 go the right way. This met our marks.", "Barriers have no measured values. Other dopants weren't checked, nor the effects of vacancies.", "VASP's r²SCAN+rVV10 differs by 1% on 6 barriers (of 228 meV per formula unit on average).", "In undoped crystals, on 24 barriers (of 409 meV per formula unit on average), the differences from the RPA are 3% for r²SCAN+rVV10, 4% for r²SCAN, 8% for PBEsol, 4% for LDA and 2% for HSE06.", "The free path is searched twice, the second time harder, and the lower sound one is kept. ", "Our DFT code warns that the Berry phases' mesh is coarse, but 2×2×4 k-points changed 7 polarisations by 0.2% at most.", "Another quasi-random arrangement of the dopants changed 12 uniform barriers by 4% on average, and 19 meV per formula unit at most."], "starting_state": {"r²SCAN+rVV10": {"a_A": 3.182, "c_A": 5.244, "c_over_a": 1.648, "mean_u": 0.3748, "least_and_most_buckling_of_a_column_A": [0.65, 0.66], "volume_per_cation_site_A3": 22.99, "by_element": {"Zn": {"coordination": 4.0, "bond_A": 1.961, "bader_charge_e": 1.27}, "Mg": {"coordination": 4.0, "bond_A": 1.948, "bader_charge_e": 1.73}, "O": {"coordination": 4.0, "bond_A": 1.955, "bader_charge_e": -1.5}}, "mean_stress_in_the_plane_GPa": -4.4}, "gap_eV": {"r²SCAN+rVV10": 2.43, "HSE06": 3.72}}, "uniform_reversal": {"by the layered hexagonal structure": {"motion": "Each buckled layer flattens, and buckles the other way.", "barrier_meV_per_formula_unit": {"r²SCAN+rVV10": 303.1, "r²SCAN": 304.3, "PBEsol": 291.3, "LDA": 310.3, "HSE06": 334.0}, "polarisation_uC_per_cm2": {"r²SCAN+rVV10": 89.8, "r²SCAN": 89.4, "PBEsol": 89.5, "LDA": 92.0}, "steepest_slope_as_a_field_there_and_back_MV_per_cm": {"r²SCAN+rVV10": [32.8, 32.8], "r²SCAN": [32.7, 32.8], "PBEsol": [31.2, 31.3], "LDA": [33.6, 33.6]}, "reversed_state's_energy_meV_per_formula_unit": {"r²SCAN+rVV10": 0.0, "r²SCAN": -0.1, "PBEsol": -0.1, "LDA": -0.1}, "r²SCAN+rVV10": {"anions'_mean_travel_against_the_cations_A": 1.313, "effective_charge_of_an_anion_over_that_travel_e": -1.96, "images": {"charge_switched_uC_per_cm2": [0.0, 3.8, 10.9, 23.3, 42.2, 65.4, 90.0, 114.7, 138.0, 156.8, 168.9, 175.9, 179.6], "energy_meV_per_formula_unit": [0.0, 8.4, 37.8, 93.8, 180.1, 267.5, 303.2, 266.8, 178.0, 91.6, 36.7, 8.1, 0.0], "largest_force_left_eV_per_A": 0.04}}, "top": {"r²SCAN+rVV10": {"a_A": 3.182, "c_A": 4.738, "c_over_a": 1.489, "mean_u": 0.5002, "least_and_most_buckling_of_a_column_A": [0.0, 0.0], "volume_per_cation_site_A3": 20.78, "by_element": {"Zn": {"coordination": 3.1, "bond_A": 1.847, "bader_charge_e": 1.28}, "Mg": {"coordination": 3.6, "bond_A": 1.877, "bader_charge_e": 1.73}, "O": {"coordination": 3.3, "bond_A": 1.861, "bader_charge_e": -1.51}}, "mean_stress_in_the_plane_GPa": -32.2}, "gap_eV": {"r²SCAN+rVV10": 2.81, "HSE06": 4.19}}}}, "lowest_free_path_found": {"search": "PET-MAD relaxed 10 paths, towards 1 reversed state. The one that was kept, by its r²SCAN+rVV10 top, began as the route by the layered hexagonal structure, taken by single columns. It has 22 high summits in PET-MAD, of which r²SCAN+rVV10 refined 1.", "barrier_meV_per_formula_unit": {"r²SCAN+rVV10": 65.5, "r²SCAN": 60.3, "PBEsol": 57.6, "LDA": 64.4, "HSE06": 55.5}, "r²SCAN+rVV10": {"barrier_eV_per_cell": 3.14, "barrier_over_the_lowest_uniform_one": 0.22, "columns_at_the_top": {"under a fifth of the way": 13, "on their way": 1, "over four fifths of the way": 10}}, "top": {"r²SCAN+rVV10": {"a_A": 3.182, "c_A": 5.353, "c_over_a": 1.682, "mean_u": 0.4813, "least_and_most_buckling_of_a_column_A": [-0.72, 0.72], "volume_per_cation_site_A3": 23.47, "by_element": {"Zn": {"coordination": 3.9, "bond_A": 1.952, "bader_charge_e": 1.27}, "Mg": {"coordination": 4.0, "bond_A": 1.945, "bader_charge_e": 1.73}, "O": {"coordination": 3.9, "bond_A": 1.948, "bader_charge_e": -1.5}}, "mean_stress_in_the_plane_GPa": -5.5}, "gap_eV": {"r²SCAN+rVV10": 2.41, "HSE06": 3.71}}}, "changes": {"from": "ZnO with Mg on 50% of the cation sites, as a (0001) film at 0% biaxial strain", "the barrier to uniform reversal by the layered hexagonal structure, in meV per formula unit": {"r²SCAN+rVV10": 132.3, "r²SCAN": 127.0, "PBEsol": 120.5, "LDA": 133.1, "HSE06": 127.3, "methods_agree_on_the_sign": "yes"}, "the barrier on the lowest free path found, in meV per formula unit": {"r²SCAN+rVV10": 7.4, "r²SCAN": 6.3, "PBEsol": 5.0, "LDA": 6.0, "HSE06": 4.9, "methods_agree_on_the_sign": "yes"}, "the polarisation that reverses by the layered hexagonal structure, in μC/cm²": {"r²SCAN+rVV10": 9.2, "r²SCAN": 8.9, "PBEsol": 8.9, "LDA": 9.4, "methods_agree_on_the_sign": "yes"}}, "r²SCAN+rVV10_structure_at_the_top_by_the_layered_hexagonal_structure": {"cell_A": [[9.547, 0.0, 0.0], [0.0, 11.024, 0.0], [0.0, 0.0, 9.477]], "fractional_positions": {"Zn": "0.9988 0.9987 0.9728; 0.1674 0.2489 0.9714; 0.9986 0.9991 0.4718; 0.1636 0.2494 0.4673; 0.9955 0.1677 0.7199; 0.1680 0.4151 0.7200; 0.0025 0.6636 0.2165; 0.9997 0.4971 0.4705; 0.0035 0.6627 0.7306; 0.3340 0.1711 0.2170; 0.5033 0.4169 0.2146; 0.5004 0.2511 0.4651; 0.4977 0.9181 0.2157; 0.4981 0.9172 0.7215; 0.8308 0.2493 0.9703; 0.6678 0.9973 0.4673; 0.8277 0.2491 0.4545; 0.6643 0.1642 0.7131; 0.8323 0.4163 0.7181; 0.6667 0.5040 0.9685; 0.8329 0.9163 0.2208; 0.6659 0.5039 0.4637; 0.8368 0.7484 0.4721; 0.6703 0.6695 0.7188", "Mg": "0.9970 0.1657 0.2199; 0.1678 0.4148 0.2184; 0.0014 0.4966 0.9758; 0.1676 0.7506 0.9723; 0.1661 0.9176 0.2268; 0.1659 0.7487 0.4705; 0.1644 0.9178 0.7165; 0.3327 0.0029 0.9661; 0.5020 0.2527 0.9585; 0.3338 0.0042 0.4739; 0.3333 0.1692 0.7195; 0.5038 0.4178 0.7173; 0.3348 0.4996 0.9672; 0.4994 0.7503 0.9724; 0.3334 0.6650 0.2249; 0.3346 0.4979 0.4696; 0.5008 0.7521 0.4646; 0.3333 0.6664 0.7137; 0.6663 0.9982 0.9667; 0.6651 0.1653 0.2066; 0.8314 0.4166 0.2164; 0.8375 0.7487 0.9712; 0.6681 0.6699 0.2171; 0.8341 0.9162 0.7277", "O": "0.9981 0.9979 0.2256; 0.1660 0.2470 0.2249; 0.9965 0.1657 0.4525; 0.1663 0.4175 0.4480; 0.0006 0.0026 0.7193; 0.1616 0.2501 0.7140; 0.9991 0.1668 0.9875; 0.1715 0.4150 0.9905; 0.9998 0.4982 0.2016; 0.1682 0.7501 0.2285; 0.0003 0.6630 0.4802; 0.1680 0.9166 0.4659; 0.0006 0.4942 0.7450; 0.1678 0.7516 0.7145; 0.0047 0.6645 0.9671; 0.1683 0.9172 0.9776; 0.3321 0.0049 0.2277; 0.4980 0.2524 0.1901; 0.3343 0.1712 0.4930; 0.5021 0.4154 0.4911; 0.3306 0.0002 0.7125; 0.5034 0.2503 0.7337; 0.3335 0.1678 0.9437; 0.5017 0.4210 0.9410; 0.3369 0.4989 0.2263; 0.4971 0.7511 0.2227; 0.3348 0.6659 0.4722; 0.4995 0.9187 0.4700; 0.3319 0.4995 0.7108; 0.5018 0.7485 0.7144; 0.3333 0.6661 0.9666; 0.4960 0.9164 0.9674; 0.6674 0.9964 0.1980; 0.8308 0.2502 0.2224; 0.6602 0.1621 0.4361; 0.8329 0.4174 0.4535; 0.6655 0.0002 0.7362; 0.8290 0.2500 0.7024; 0.6662 0.1653 0.9836; 0.8302 0.4159 0.9812; 0.6652 0.5019 0.2254; 0.8385 0.7513 0.2044; 0.6689 0.6717 0.4444; 0.8317 0.9143 0.5000; 0.6707 0.5044 0.7068; 0.8364 0.7477 0.7391; 0.6666 0.6697 0.9917; 0.8342 0.9157 0.9487"}}, "run_times": ["one route's r²SCAN+rVV10 relaxations and elastic bands in our DFT code, with starts and steps from PET-MAD (96 atoms): 599 s on 8 vCPUs (AMD EPYC).", "a search for paths with PET-MAD, and its r²SCAN+rVV10 saddles in our DFT code, 2 runs (96 atoms): 1,480 to 3,808 s each on 16 vCPUs (AMD EPYC).", "r²SCAN+rVV10 single points in our DFT code, with a search for lower electronic states and Bader charges (96 atoms): 136 s on 16 vCPUs (AMD EPYC).", "the phases, bands and saddle relaxed again in r²SCAN, in our DFT code, with steps from PET-MAD (96 atoms): 401 s on 8 vCPUs (AMD EPYC).", "r²SCAN single points in our DFT code, with a search for lower electronic states (96 atoms): 123 s on 8 vCPUs (Intel Xeon).", "the phases, bands and saddle relaxed again in PBEsol, in our DFT code, with steps from PET-MAD (96 atoms): 480 s on 8 vCPUs (AMD EPYC).", "PBEsol single points in our DFT code, with a search for lower electronic states (96 atoms): 53 s on 8 vCPUs (AMD EPYC).", "the phases, bands and saddle relaxed again in LDA, in our DFT code, with steps from PET-MAD (96 atoms): 348 s on 8 vCPUs (AMD EPYC).", "LDA single points in our DFT code, with a search for lower electronic states (96 atoms): 73 s on 16 vCPUs (Intel Xeon).", "HSE06 single points in our DFT code, with a search for lower electronic states (96 atoms): 754 s on 16 vCPUs (Intel Xeon).", "r²SCAN+rVV10 single points in our DFT code, with a search for lower electronic states and Berry phases (96 atoms): 1,010 s on 16 vCPUs (Intel Xeon).", "r²SCAN single points in our DFT code, with a search for lower electronic states and Berry phases (96 atoms): 469 s on 8 vCPUs (Intel Xeon).", "PBEsol single points in our DFT code, with a search for lower electronic states and Berry phases (96 atoms): 460 s on 8 vCPUs (Intel Xeon).", "LDA single points in our DFT code, with a search for lower electronic states and Berry phases (96 atoms): 100 s on 16 vCPUs (Intel Xeon)."]}